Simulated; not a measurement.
{"film": "amorphous InGaZnO₄ (cooled at 270 K/ps)", "defect": "one added H", "method": "Plane-wave PAW DFT in VASP 6.6.1, with the potentials In_d, Ga_d_GW, Zn, O and H, at 450 eV, in a periodic amorphous cell of about 72 metal atoms, made self-consistent at the one k-point (¼, ¼, ¼). Each run begins with a rough one in PBEsol, which in a charged cell gives a BRMIX warning, as it starts from neutral atoms. Every run is a single point at a structure that r²SCAN relaxed in our DFT code, in a cell that a learned potential had quenched. A defect's structure is a minimum from a search about one site. It needn't be the lowest there, nor its charge the stable one. The cell has one defect for about 100 O, and a uniform background cancels any charge. Its O are matched to the perfect film's by the least movement, which also names any vacant site, and a distance from the defect is from the nearest of that site and its H. The O K edge is the absorption of X-rays by one O's 1s electron, in the dipole approximation, as the mean of three polarisations. The cell is made self-consistent, without spin, with a whole 1s electron or half of one taken from that O and from the cell, in the meta-GGA r²SCAN or LAK. With that density held, the empty levels are found at four special k-points. A line's energy is its level, plus the cost in total energy of the whole hole in the same functional, plus one constant for each method, which puts crystalline ZnO's highest peak at 537.6 eV, the median of seven published spectra, which span 1.1 eV. Lines are Gaussians, 1 eV wide at half height, and there are no vibrations or excitations of a second electron. Everything is for 528 to 548 eV. The edge is where the cross-section first reaches 0.25 Mb, the mean energy is weighted by it, and a peak is a maximum that stands out by 3% of the highest. An initial-state shift is the depth of r²SCAN's 1s level with no hole, less the mean in the perfect cell. For that, the levels of the half of the atoms that lie furthest from the defect are aligned with the perfect cell's. The O is the hydroxyl's, or at a vacancy the one within 4 Å whose level the vacancy changes most, up or down. It's compared with the O at the same site of the perfect film. A film's spectrum would be the mean over all its O. The initial-state shifts aren't corrected for the charged defect's periodic images or background. In, Ga and Zn count as bonded to O within 2.65, 2.35 and 2.5 Å, and to H within 2.45, 2.2 and 2.25, and H to O within 1.3.", "film's_making": "The film is modelled by 8 cubic, periodic and stoichiometric cells of 168 atoms, with no surface and no hydrogen of their own. A learned potential cooled each from a melt, at 270 K/ps from 1,900 to 700 K, at no pressure. r²SCAN relaxed the cells to zero pressure, though a cube keeps a shear stress of about 1 GPa, and aged them: it put a vacancy (neutral, and +2) or a proton at each O, or a hydride beside each metal atom, relaxed, undid that and relaxed again, and kept any form that was over 0.04 eV lower with no O–O or metal–metal bond. A wider search can still find lower ones. A sputtered or ALD film isn't made so, and its structure may differ.", "known_errors": "At three sites in r²SCAN with a whole hole, a 3×3×3 mesh in place of the four k-points changed the cross-section by 1% on average, and moved the edge and peaks by at most 0.1 eV, though a faint peak can come or go. No larger cell was tried, and no second code has repeated a spectrum.", "lab_check": "Six measured peaks of crystalline β-Ga₂O₃, In₂O₃ and Mg(OH)₂ were compared with our nearest ones. On the scale that we had fixed beforehand, from the highest peaks of ZnO and MgO, r²SCAN's with a whole hole were 1.0 eV off on average, or 30% of the peaks' spacing, which misses our bar of 15%. That matched different peaks of MgO, so after seeing the spectra we set the scale here on ZnO alone. On it the miss is 0.5 eV (15%) with a whole hole in either functional, which is no fresh test. Half a hole does as well on the oxides, but gives no separate first peak in the hydroxide. The heights weren't checked, and we found no measured spectrum of a film like these or of a defect.", "series": "O K edges: added H atoms in amorphous InGaZnO₄ (cooled at 270 K/ps)", "cell": {"name": "cell 4, site 121", "atoms_with_no_defect": "In24 Ga24 Zn24 O96", "side_Å": 12.87, "film's_density_g/cm³": 5.75}, "charge": "+1", "hydrogen_is": "a hydroxyl", "atoms_within_4_Å_of_the_defect_or_described_below,_by_their_numbers_in_this_cell,_xyz_in_Å": "H 168: 0.00 0.00 0.00; O 165: -0.77 0.48 0.36; O 121: 0.67 -1.70 -0.47; O 153: 1.49 2.01 -0.52; In 23: -1.53 -0.85 1.88; In 17: -0.51 2.63 0.19; O 151: 2.49 -0.16 1.14; In 0: -2.39 0.12 -1.42; Ga 42: 1.65 -1.99 1.10; Zn 62: 2.75 0.30 -0.79; O 149: -2.28 -1.76 -0.01; Ga 39: -0.85 -2.84 -0.46; O 108: 0.09 -2.13 2.17; O 115: -0.90 -0.28 -2.90; Zn 71: 2.20 1.78 1.42; In 2: 0.86 -1.54 -2.65; O 139: -1.62 2.30 -1.56; O 125: 2.37 -0.14 -2.59; O 97: -1.28 0.78 3.32; O 85: 0.70 3.01 1.99; O 163: -3.56 1.17 0.11; O 119: -0.72 -3.07 -2.30", "about_this_form": ["The film doesn't go back once this defect is undone, so its changes include a lasting rearrangement."], "O": "atom 165", "is": "a hydroxyl's O", "neighbours_(and_how_many_O_each_metal_has)": "In at 2.15 Å (5 O), In at 2.18 Å (6 O), In at 2.43 Å (7 O); H at 0.978 Å", "from_the_defect_Å": 0.98, "in_the_perfect_film": "Zn at 2.06 Å (5 O), In at 2.10 Å (5 O), In at 2.14 Å (6 O), In at 2.30 Å (7 O)", "moved_from_there_Å": 0.16, "initial-state_shift_in_r²SCAN_eV": 0.75, "of_which_the_change_from_the_perfect_film_eV": 1.03, "absorption_in_the_perfect_film": {"cross-section_in_Mb_at_every_0.5_eV_from_528_eV": {"r²SCAN, whole hole": "0.00 0.00 0.00 0.00 0.01 0.03 0.10 0.23 0.41 0.67 0.93 0.97 0.81 0.64 0.62 0.70 0.74 0.71 0.64 0.59 0.60 0.66 0.71 0.76 0.77 0.71 0.59 0.46 0.40 0.38 0.37 0.34 0.31 0.29 0.28 0.30 0.32 0.34 0.37 0.38 0.37", "r²SCAN, half a hole": "0.00 0.00 0.00 0.01 0.03 0.08 0.16 0.28 0.44 0.67 0.93 1.04 0.85 0.68 0.70 0.80 0.87 0.83 0.75 0.69 0.71 0.76 0.86 0.94 0.93 0.88 0.74 0.61 0.54 0.51 0.46 0.41 0.37 0.35 0.35 0.36 0.38 0.40 0.41 0.40 0.39", "LAK, whole hole": "0.00 0.00 0.00 0.00 0.01 0.03 0.11 0.24 0.41 0.65 0.90 0.96 0.81 0.66 0.65 0.71 0.72 0.65 0.59 0.54 0.55 0.62 0.67 0.72 0.73 0.68 0.59 0.47 0.40 0.38 0.36 0.33 0.31 0.29 0.28 0.29 0.31 0.34 0.36 0.38 0.37"}, "peaks_in_eV_(and_Mb)": {"r²SCAN, whole hole": "533.3 (0.99), 536.0 (0.74), 539.8 (0.78)", "r²SCAN, half a hole": "533.4 (1.05), 536.0 (0.87), 539.6 (0.94)", "LAK, whole hole": "533.3 (0.97), 535.8 (0.73), 539.7 (0.74)"}, "edge_eV": {"r²SCAN, whole hole": 531.56, "r²SCAN, half a hole": 531.39, "LAK, whole hole": 531.54}, "mean_energy_eV": {"r²SCAN, whole hole": 538.44, "r²SCAN, half a hole": 538.58, "LAK, whole hole": 538.43}}, "absorption_with_the_defect": {"cross-section_in_Mb_at_every_0.5_eV_from_528_eV": {"r²SCAN, whole hole": "0.00 0.00 0.00 0.00 0.00 0.00 0.00 0.00 0.01 0.04 0.13 0.27 0.45 0.66 0.77 0.80 1.02 1.23 1.20 1.12 0.96 0.87 0.79 0.69 0.71 0.83 0.90 0.86 0.76 0.61 0.43 0.33 0.30 0.29 0.29 0.28 0.25 0.24 0.25 0.26 0.27", "r²SCAN, half a hole": "0.00 0.00 0.00 0.00 0.00 0.00 0.00 0.01 0.03 0.09 0.17 0.27 0.42 0.60 0.71 0.61 0.57 0.71 0.90 1.01 1.04 1.07 0.97 0.83 0.88 1.06 1.22 1.26 1.16 0.91 0.65 0.49 0.42 0.40 0.39 0.35 0.31 0.31 0.30 0.30 0.33", "LAK, whole hole": "0.00 0.00 0.00 0.00 0.00 0.00 0.00 0.00 0.01 0.03 0.11 0.23 0.39 0.60 0.78 0.90 1.13 1.28 1.19 1.12 0.94 0.79 0.72 0.64 0.64 0.78 0.86 0.84 0.76 0.64 0.47 0.35 0.31 0.29 0.28 0.28 0.26 0.24 0.24 0.25 0.26"}, "peaks_in_eV_(and_Mb)": {"r²SCAN, whole hole": "536.6 (1.23), 541.1 (0.90)", "r²SCAN, half a hole": "535.0 (0.71), 538.4 (1.07), 541.4 (1.27)", "LAK, whole hole": "536.5 (1.28), 541.1 (0.86)"}, "edge_eV": {"r²SCAN, whole hole": 533.43, "r²SCAN, half a hole": 533.41, "LAK, whole hole": 533.56}, "mean_energy_eV": {"r²SCAN, whole hole": 539.24, "r²SCAN, half a hole": 539.89, "LAK, whole hole": 539.24}}, "change_from_the_perfect_film_eV": {"edge": {"r²SCAN, whole hole": 1.86, "r²SCAN, half a hole": 2.02, "LAK, whole hole": 2.01}, "mean energy": {"r²SCAN, whole hole": 0.79, "r²SCAN, half a hole": 1.31, "LAK, whole hole": 0.81}}, "run_times": ["r²SCAN ground state, with core levels and field gradients, in VASP, 2 runs (168 to 169 atoms): 595 to 773 s each on 16 vCPUs (Intel Xeon).", "r²SCAN single point with a core hole, and its absorption at that density, in VASP, 2 runs (168 to 169 atoms): 1,988 to 2,076 s each on 16 vCPUs (AMD EPYC, Intel Xeon).", "r²SCAN single point with half a core hole, and its absorption at that density, in VASP, 2 runs (168 to 169 atoms): 2,282 to 2,737 s each on 16 vCPUs (AMD EPYC, Intel Xeon).", "LAK single point with a core hole, and its absorption at that density, in VASP, 2 runs (168 to 169 atoms): 2,292 to 3,211 s each on 16 vCPUs (AMD EPYC, Intel Xeon).", "LAK ground state, with core levels and field gradients, in VASP, 2 runs (168 to 169 atoms): 658 to 1,047 s each on 16 vCPUs (AMD EPYC)."]}